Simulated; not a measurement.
{"formula": "BaSr5Te6", "space_group": "C2/m", "property": "Bader charges", "method": {"name": "r²SCAN+rVV10, with Bader's analysis of the density", "program": "our DFT code", "known_error": "In our tests on over 100 crystals, our DFT code's and VASP's mean charges of an element differed by 0.01 e in the median, and by about 0.3 e at most, in perchlorates, where our DFT code's match a calculation with all the electrons."}, "notes": ["A Bader charge is not an oxidation state: in a salt it's usually smaller, and in an alloy it also counts how the atoms share the space.", "Our own script averages the atoms' charges, and gives any maximum of the density on a bond between two like atoms of a non-metal or metalloid to those atoms.", "The values leave out spin–orbit coupling.", "The remaining notes are on the crystal's structure and ground state.", "The gap in r²SCAN+rVV10 is typically 20 to 30% too narrow, by our tests.", "With spin–orbit coupling a gap in r²SCAN+rVV10 is usually too narrow, so it needn't be nearer the real one than the gap without."], "values": {"mean_charges_e": {"Ba": 1.39, "Sr": 1.49, "Te": -1.47}, "mean_basin_volumes_Å3": {"Ba": 28.4, "Sr": 20.9, "Te": 54.0}}, "structure": {"cell": {"a": 8.24, "b": 14.271, "c": 8.238, "beta": 109.49}, "sites": [["Ba", "2a", 0, 0, 0], ["Sr", "2d", 0, 0.5, 0.5], ["Sr", "4g", 0, 0.3328, 0], ["Sr", "4h", 0, 0.1651, 0.5], ["Te", "4i", 0.2562, 0, 0.746], ["Te", "8j", 0.2446, 0.3296, 0.7455]], "relaxed_in": "r²SCAN+rVV10", "starting_structure": "a calculated one from the Alexandria database"}, "ground_state": {"method": "r²SCAN+rVV10", "program": "our DFT code", "energy_above_hull_meV_per_atom": 7, "magnetic_order": "none"}, "run_times": {"this_property": ["Our DFT code, r²SCAN+rVV10 single point with Bader charges (12 atoms, 100 k-points): 16 s on 16 vCPUs (AMD EPYC)."]}}